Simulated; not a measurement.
{"material": "amorphous SiO₂/largely crystalline HfO₂ with an oxide layer of 75% Th and 25% Al", "family": "dipole layers between amorphous silica and largely crystalline hafnia", "design": {"dopant": "Th", "codopant": "Al", "share": 25}, "added_cations_1e14_per_cm2": {"Al": 1.81, "Th": 5.44}, "method": "Learned potentials made this structure. NEP89 quenched the two films, and PET-MAD relaxed them, and then, with every mass set to 25 u, melted the middle of the stack at 5000 K, held it at 3200 K for 4.5 ps, cooled it to 1400 K in 9 ps and then to 100 K, and relaxed it. r²SCAN at 500 eV (PAW, Γ point, dipole correction) then relaxed it for up to 12 steps, towards 0.12 eV/Å. Atoms tagged 0 stayed where the potentials put them, and those tagged 2 moved as one body. The undoped stacks' and crystalline oxides' values were calculated beforehand in the DFT code, with the same PAW files. A threshold shift is the vacuum step of a blank, which is the same stack with a layer of HfO₂, less this stack's.", "check_against_measurements": "This method missed its check: for six elements, differences between mean shifts were 0.32 V off, where 0.25 was allowed and predicting no change gives 0.44. That supports a large change's direction, and not its size. The other quantities are unchecked. Measured with Al alone, in other stacks: +40 mV for each 10¹⁴/cm² (Suarez-Segovia et al., IEEE Electron Device Letters), and +0.12 V for 0.56 nm of its oxide (Zheng et al., IEEE Transactions on Electron Devices, 2022). No measured shift was compared for Th.", "limits": "There is no silicon channel, gate metal or fixed charge, and the layer was put at the interface by hand. The potentials have no explicit long-range electrostatics. PET-MAD's energies favour large dipoles more than r²SCAN's do, so it probably exaggerates differences between layers. The slab's free faces can set its gap. The melt's height is fixed by an assumed volume for each oxide, which the added thickness mostly repeats.", "note": "This is one small glass. Its step scatters from glass to glass by 0.6 to 1.2 V, depending on the layer, so only the mean of many is a prediction. A state's shares are as the DFT code divides it among the atoms, and another division would give other shares.", "zero_of_the_shifts": "The blank only adds HfO₂ to HfO₂, which should shift nothing, yet its vacuum step lies 0.26 ± 0.05 V from that of the stack with no layer, for an unknown cause. So the zero of these shifts is unsure by about that much, and those from the blank were mostly more negative than the measured ones. This layer's mean shift is negative from the blank and positive from the stack with no layer, so the calculation doesn't show which way it moves a threshold.", "threshold_shift_of_all_cells_V": {"mean": -0.252, "standard_error": 0.064, "cells": 127, "mean_from_the_stack_with_no_layer": 0.019}, "r2SCAN": {"vacuum_step_hafnia_less_silica_eV": 0.322, "slab_gap_eV": 3.56, "highest_filled_state_shares": {"O": 0.95, "Si": 0.0, "Hf": 0.05, "Th": 0.0, "Al": 0.0}, "lowest_empty_state_shares": {"O": 0.56, "Si": 0.41, "Hf": 0.0, "Th": 0.02, "Al": 0.0}, "threshold_shift_V": -1.612, "largest_force_left_eV_per_angstrom": 0.111, "dopants": {"Al": {"effective_coordination_number": 3.99, "oxygen_bond_angstrom": 1.749, "share_of_its_oxygens_on_Si": 0.38, "share_of_its_oxygens_on_Hf": 0.5}, "Th": {"effective_coordination_number": 5.74, "oxygen_bond_angstrom": 2.343, "share_of_its_oxygens_on_Si": 0.36, "share_of_its_oxygens_on_Hf": 0.48}}, "Si_O_Si_bridges": 42, "oxygens_on_one_Si": 11, "O_O_bonds": 0}, "structure_from_the_learned_potentials": {"cell_angstrom": [10.5, 10.5, 29.0], "elements": "O O O Si O Si Si Si Si O O O Si O O Si O O Si O Si O O Si O Si O Si O Si O O O O O Si O O Si O Si O O O O O O Si O O O O O O O Si O Si Si Si Si O Si O O O O O Si O O O O Hf O Hf Hf O O O O O O O O O Hf Hf O O O Hf O Hf O O O O Hf O Hf O O O Hf O Hf Hf O O O O Hf Hf Hf O Hf Hf O Hf O O O Hf Hf Hf O O O Hf O Hf O O O O O O O O Hf O O O Th O Th O Th Al O Al O O O O O O O O Th Th O O Th O O", "tags": "10100111100101111100001100001000111111010101001000010001111010110101010022122122122221112121112222212211211121221221111211112212122111212111122211111111111111111111111", "positions_angstrom": [[10.054, 6.37, 10.666], [8.64, 5.703, 7.384], [2.072, 9.814, 9.113], [5.654, 4.928, 6.574], [6.681, 10.021, 8.683], [6.404, 1.121, 8.903], [0.26, 4.246, 16.546], [7.46, 8.015, 11.56], [0.966, 6.051, 9.976], [6.353, 4.644, 8.02], [8.553, 8.902, 7.265], [9.73, 4.699, 19.971], [1.719, 0.686, 8.364], [1.618, 2.414, 13.021], [7.636, 6.359, 11.706], [9.147, 1.093, 9.986], [4.142, 8.463, 9.982], [3.361, 2.139, 15.017], [2.967, 1.622, 5.795], [2.766, 3.223, 5.484], [8.082, 9.222, 8.763], [2.188, 3.916, 7.853], [9.741, 1.58, 11.296], [2.062, 3.321, 9.37], [8.873, 7.211, 5.236], [7.969, 4.474, 8.23], [9.904, 9.843, 5.224], [2.728, 4.519, 6.438], [1.486, 4.525, 10.311], [0.227, 0.651, 5.765], [0.451, 7.987, 6.606], [4.494, 1.259, 5.302], [3.07, 4.446, 13.786], [9.322, 10.135, 9.409], [8.342, 4.532, 9.781], [2.72, 8.306, 9.258], [3.386, 2.678, 10.035], [3.32, 6.772, 14.96], [8.563, 2.838, 5.842], [3.92, 0.169, 11.301], [8.208, 5.837, 5.813], [5.641, 1.599, 10.22], [2.876, 1.287, 7.39], [4.258, 2.464, 12.484], [8.455, 3.114, 7.456], [5.592, 3.574, 5.708], [9.404, 4.508, 12.253], [9.53, 8.482, 6.052], [0.432, 0.506, 7.381], [6.58, 5.996, 5.765], [1.726, 0.815, 5.103], [7.914, 8.148, 9.958], [4.114, 5.325, 6.699], [0.811, 6.047, 8.392], [7.326, 1.817, 5.427], [2.707, 5.284, 15.108], [3.67, 8.552, 12.736], [4.251, 1.733, 11.051], [4.432, 9.116, 11.464], [1.43, 6.865, 7.14], [3.07, 2.821, 13.577], [1.761, 5.754, 5.989], [8.819, 5.395, 11.075], [1.903, 7.334, 10.288], [8.563, 4.352, 5.157], [0.274, 0.312, 15.166], [5.712, 1.647, 7.541], [8.246, 8.531, 12.883], [5.797, 2.002, 5.97], [3.445, 4.752, 16.452], [2.737, 7.598, 7.77], [9.898, 2.016, 5.461], [8.233, 3.039, 22.083], [9.707, 10.038, 23.468], [6.761, 9.786, 18.105], [9.709, 3.038, 23.468], [1.87, 8.288, 22.365], [6.864, 8.266, 20.234], [0.503, 4.786, 23.836], [2.983, 6.538, 22.08], [9.326, 6.92, 18.927], [5.704, 6.54, 21.886], [8.562, 1.29, 23.896], [3.311, 4.788, 23.894], [8.231, 6.542, 22.084], [6.572, 1.237, 20.143], [5.655, 3.177, 19.302], [2.889, 8.234, 18.665], [0.502, 8.289, 23.839], [6.419, 4.338, 17.682], [5.703, 10.039, 21.887], [5.582, 9.807, 19.791], [4.455, 4.843, 19.821], [0.472, 6.325, 19.842], [0.456, 3.038, 21.88], [5.751, 1.288, 23.843], [2.985, 3.039, 22.08], [8.562, 8.291, 23.897], [4.457, 3.037, 23.47], [1.309, 9.331, 17.877], [7.12, 1.29, 22.372], [3.31, 1.289, 23.893], [1.084, 5.101, 15.393], [1.482, 8.327, 20.213], [7.122, 4.789, 22.37], [9.243, 8.916, 16.451], [5.568, 6.564, 19.777], [0.47, 10.293, 19.682], [0.454, 10.037, 21.881], [6.945, 4.868, 20.189], [0.454, 6.539, 21.881], [8.563, 4.791, 23.896], [8.217, 8.344, 18.051], [7.118, 8.29, 22.373], [1.872, 4.787, 22.365], [1.617, 1.366, 20.251], [2.972, 4.748, 18.453], [0.818, 9.073, 15.849], [4.243, 6.742, 18.088], [4.454, 10.038, 23.471], [6.892, 6.738, 18.141], [5.936, 4.472, 14.955], [1.745, 4.694, 20.217], [8.254, 5.051, 18.581], [1.871, 1.289, 22.364], [9.707, 6.539, 23.468], [8.42, 0.952, 16.643], [5.751, 4.788, 23.84], [3.838, 2.818, 18.445], [4.454, 6.537, 23.47], [5.706, 3.038, 21.886], [8.121, 1.038, 18.713], [7.636, 7.137, 15.507], [4.296, 8.189, 20.168], [3.309, 8.288, 23.892], [6.108, 1.839, 17.774], [0.502, 1.289, 23.836], [8.162, 1.272, 14.017], [8.62, 3.018, 18.435], [9.455, 1.361, 20.295], [0.16, 2.861, 19.71], [2.982, 10.039, 22.081], [8.231, 10.04, 22.084], [5.75, 8.288, 23.846], [9.942, 2.513, 13.398], [5.46, 8.47, 15.031], [5.588, 6.233, 16.12], [0.347, 7.627, 14.599], [9.196, 6.254, 14.307], [3.79, 8.427, 14.461], [9.114, 9.701, 19.181], [10.151, 1.253, 16.493], [8.632, 4.089, 14.571], [1.751, 6.515, 18.293], [2.844, 9.432, 15.57], [9.465, 5.179, 16.818], [7.874, 1.744, 9.323], [3.994, 10.023, 18.475], [5.849, 0.777, 15.36], [10.444, 2.831, 15.825], [7.09, 2.815, 15.745], [7.47, 9.739, 14.882], [1.139, 1.928, 9.296], [6.033, 8.81, 11.647], [4.086, 1.0, 16.716], [0.168, 1.233, 18.142], [1.078, 3.857, 17.893]]}, "structure_after_r2SCAN": {"cell_angstrom": [10.5, 10.5, 29.0], "elements": "O O O Si O Si Si Si Si O O O Si O O Si O O Si O Si O O Si O Si O Si O Si O O O O O Si O O Si O Si O O O O O O Si O O O O O O O Si O Si Si Si Si O Si O O O O O Si O O O O Hf O Hf Hf O O O O O O O O O Hf Hf O O O Hf O Hf O O O O Hf O Hf O O O Hf O Hf Hf O O O O Hf Hf Hf O Hf Hf O Hf O O O Hf Hf Hf O O O Hf O Hf O O O O O O O O Hf O O O Th O Th O Th Al O Al O O O O O O O O Th Th O O Th O O", "tags": "10100111100101111100001100001000111111010101001000010001111010110101010022122122122221112121112222212211211121221221111211112212122111212111122211111111111111111111111", "positions_angstrom": [[10.055, 6.357, 10.657], [8.64, 5.703, 7.384], [2.073, 9.81, 9.095], [5.654, 4.928, 6.574], [6.681, 10.021, 8.683], [6.422, 1.122, 8.893], [0.356, 4.139, 16.453], [7.483, 7.984, 11.517], [0.972, 6.051, 9.978], [6.353, 4.644, 8.02], [8.553, 8.902, 7.265], [9.818, 4.601, 19.855], [1.719, 0.686, 8.364], [1.702, 2.306, 12.887], [7.632, 6.326, 11.667], [9.166, 1.073, 9.947], [4.161, 8.44, 9.934], [3.398, 2.109, 14.949], [2.967, 1.622, 5.795], [2.766, 3.223, 5.484], [8.082, 9.222, 8.763], [2.188, 3.916, 7.853], [9.789, 1.593, 11.225], [2.087, 3.321, 9.376], [8.873, 7.211, 5.236], [7.969, 4.474, 8.23], [9.904, 9.843, 5.224], [2.728, 4.519, 6.438], [1.52, 4.536, 10.302], [0.227, 0.651, 5.765], [0.451, 7.987, 6.606], [4.494, 1.259, 5.302], [3.084, 4.393, 13.661], [9.334, 10.103, 9.408], [8.359, 4.51, 9.771], [2.722, 8.303, 9.254], [3.419, 2.677, 10.013], [3.356, 6.714, 14.839], [8.563, 2.838, 5.842], [3.976, 0.155, 11.202], [8.208, 5.837, 5.813], [5.694, 1.641, 10.203], [2.876, 1.287, 7.39], [4.347, 2.428, 12.454], [8.455, 3.114, 7.456], [5.592, 3.574, 5.708], [9.446, 4.47, 12.23], [9.53, 8.482, 6.052], [0.432, 0.506, 7.381], [6.58, 5.996, 5.765], [1.726, 0.815, 5.103], [7.914, 8.102, 9.906], [4.114, 5.325, 6.699], [0.811, 6.047, 8.392], [7.326, 1.817, 5.427], [2.759, 5.223, 14.997], [3.681, 8.553, 12.671], [4.295, 1.727, 11.018], [4.465, 9.102, 11.41], [1.43, 6.865, 7.14], [3.112, 2.762, 13.506], [1.761, 5.754, 5.989], [8.834, 5.364, 11.077], [1.902, 7.339, 10.28], [8.563, 4.352, 5.157], [0.276, 0.221, 15.041], [5.712, 1.647, 7.541], [8.298, 8.542, 12.787], [5.797, 2.002, 5.97], [3.502, 4.694, 16.33], [2.737, 7.598, 7.77], [9.898, 2.016, 5.461], [8.319, 2.939, 21.963], [9.793, 9.938, 23.347], [6.825, 9.686, 17.967], [9.795, 2.938, 23.347], [1.956, 8.188, 22.244], [6.954, 8.172, 20.099], [0.589, 4.686, 23.715], [3.069, 6.438, 21.96], [9.411, 6.812, 18.803], [5.79, 6.44, 21.766], [8.648, 1.189, 23.776], [3.396, 4.688, 23.774], [8.317, 6.441, 21.964], [6.65, 1.133, 20.028], [5.728, 3.078, 19.169], [2.963, 8.137, 18.561], [0.588, 8.189, 23.718], [6.504, 4.22, 17.529], [5.789, 9.938, 21.766], [5.656, 9.708, 19.674], [4.54, 4.738, 19.706], [0.555, 6.229, 19.726], [0.542, 2.937, 21.759], [5.837, 1.188, 23.723], [3.071, 2.938, 21.959], [8.648, 8.19, 23.776], [4.543, 2.937, 23.35], [1.372, 9.228, 17.773], [7.206, 1.189, 22.251], [3.395, 1.189, 23.773], [1.137, 5.022, 15.286], [1.562, 8.224, 20.099], [7.208, 4.689, 22.25], [9.292, 8.847, 16.376], [5.64, 6.464, 19.666], [0.538, 10.19, 19.572], [0.54, 9.937, 21.76], [7.022, 4.759, 20.064], [0.54, 6.439, 21.761], [8.649, 4.691, 23.775], [8.277, 8.238, 17.981], [7.204, 8.19, 22.253], [1.958, 4.686, 22.244], [1.7, 1.26, 20.124], [3.055, 4.658, 18.349], [0.836, 8.997, 15.763], [4.322, 6.642, 17.984], [4.54, 9.938, 23.35], [6.962, 6.622, 18.032], [6.002, 4.481, 14.8], [1.842, 4.62, 20.1], [8.336, 4.942, 18.482], [1.957, 1.189, 22.243], [9.793, 6.439, 23.347], [8.469, 0.918, 16.513], [5.837, 4.688, 23.72], [3.907, 2.732, 18.3], [4.54, 6.437, 23.35], [5.792, 2.937, 21.765], [8.182, 0.945, 18.59], [7.696, 7.06, 15.403], [4.374, 8.087, 20.061], [3.395, 8.188, 23.772], [6.159, 1.725, 17.663], [0.588, 1.189, 23.715], [8.187, 1.198, 13.896], [8.703, 2.918, 18.345], [9.53, 1.257, 20.183], [0.227, 2.75, 19.613], [3.068, 9.938, 21.96], [8.317, 9.939, 21.963], [5.836, 8.188, 23.725], [10.014, 2.378, 13.361], [5.486, 8.395, 14.953], [5.646, 6.187, 16.019], [0.42, 7.532, 14.536], [9.283, 6.105, 14.317], [3.816, 8.376, 14.39], [9.182, 9.615, 19.069], [10.203, 1.165, 16.395], [8.736, 3.909, 14.538], [1.827, 6.423, 18.167], [2.873, 9.387, 15.483], [9.551, 5.063, 16.716], [7.908, 1.72, 9.266], [4.068, 9.918, 18.376], [5.87, 0.695, 15.245], [10.614, 2.715, 15.727], [7.068, 2.741, 15.594], [7.501, 9.678, 14.806], [1.162, 1.938, 9.278], [6.058, 8.783, 11.597], [4.122, 0.901, 16.635], [0.236, 1.128, 18.023], [1.162, 3.772, 17.801]]}, "run_times": ["melt and quench of 2 cells with the learned potential PET-MAD, 64 runs (167 atoms): 3,600 to 5,682 s each on 4 vCPUs (AMD EPYC).", "r²SCAN relaxation, 127 runs (167 atoms): 162 to 1,112 s each on 16 vCPUs (AMD EPYC, Intel Xeon).", "HSE06 single point, 4 runs (167 atoms): 688 to 862 s each on 16 vCPUs (AMD EPYC, Intel Xeon)."]}